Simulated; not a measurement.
{"formula": "CaIn6Sn", "space_group": "P4/mmm", "property": "Mössbauer parameters", "of": {"nucleus": "119Sn"}, "method": {"name": "r²SCAN", "program": "dft", "known_error": "In our tests its isomer shifts missed 27 measured ones by 0.12 mm/s on average, and its splittings were typically a quarter off, and too large for tin(II)."}, "notes": ["The parameters are for atoms at rest. Velocities are for the γ ray of 23.87 keV. The splitting has the sign of eQVzz, for the excited level's tabulated quadrupole moment Q of −132 mb (Stone, IAEA, INDC(NDS)-0833, 2021).", "The isomer shift is against CaSnO₃ or SnO₂, from the density at the nucleus by a straight line that is fitted to the measured shifts of 27 sites. How well it ranks similar crystals hasn't been tested.", "Spin–orbit coupling is left out, which can move the gradients at and beside In and Sn. In our tests it moved some heavy elements' by next to nothing, and Bi's in Bi₂Se₃ by over half.", "The remaining notes are on the crystal's structure and ground state.", "r²SCAN puts grey tin, the reference for Sn, about 0.1 eV per atom too far below white tin, the metal (against the real difference in Mehl et al., arXiv:2010.07168). So a metal's formation energy can be about 0.1 eV too high for each Sn atom, as our fit to measured intermetallics also finds, with a wide scatter. That changes its energy above the hull only where elemental Sn is a competing phase."], "structure": {"cell": {"a": 6.857, "c": 4.506}, "sites": [["Ca", "1a", 0, 0, 0], ["In", "2f", 0, 0.5, 0], ["In", "4k", 0.2556, 0.2556, 0.5], ["Sn", "1c", 0.5, 0.5, 0]], "relaxed_in": "r²SCAN", "starting_structure": "a calculated one from the Alexandria database"}, "values": {"sites": {"Sn": {"isomer_shift_mm_per_s": 2.89, "quadrupole_splitting_mm_per_s": 0.36, "Vzz_1e21_V_per_m2": -4.34, "asymmetry": 0, "Vzz_axis": "along c"}}}, "ground_state": {"method": "r²SCAN", "program": "dft", "energy_above_hull_meV_per_atom": 66, "magnetic_order": "none"}, "notes_on_the_results": {"notes": ["At Sn, a coarser mesh of k-points changes the quadrupole splitting by 0.04 mm/s.", "By Löwdin's projections, Sn's valence shell holds 1.58 s and 2.19 p electrons, of which the p orbital along the axis of Vzz holds 0.77 electrons, and the two across it 0.71 each on average. These counts move charge from anions to cations, so they compare only between sites with like neighbours, and to about 0.03 electron. In our tests an imbalance of under 0.2 electron followed the gradient poorly. In a few test crystals an s electron was worth about +3.6 mm/s of shift, and a p electron −0.4."]}, "run_times": {"this_property": ["r²SCAN single point with electric field gradients (8 atoms, 1,944 k-points): 14 s on 16 vCPUs (AMD EPYC).", "r²SCAN single point with electric field gradients (8 atoms, 882 k-points): 27 s on 4 vCPUs (AMD EPYC).", "r²SCAN single point (8 atoms, 400 k-points): 25 s on 4 vCPUs (AMD EPYC).", "Together these used 7.2 vCPU-minutes."]}}